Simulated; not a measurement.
{"formula": "BaAl2H8", "space_group": "R-3m", "property": "electric field gradients and quadrupole couplings", "method": {"name": "r²SCAN", "program": "dft", "known_error": "In our tests on 74 crystals, 83 quadrupole couplings of various elements lay typically 10% from the measured ones, and within 25% four times in five, though small ones can be far off."}, "notes": ["The gradients are for atoms at rest. Vzz is the tensor's principal value of largest size. A coupling is the size of eQVzz/h, for the isotope's tabulated quadrupole moment Q (Stone, IAEA, INDC(NDS)-0833, 2021). A site's number counts its element's sites in the structure's order.", "Our tests had no ²H.", "The remaining notes are on the crystal's structure and ground state.", "The gap in r²SCAN is typically 20 to 30% too narrow, by our tests."], "values": {"sites": {"Ba": {"Vzz_1e21_V_per_m2": -2.02, "asymmetry": 0.0, "isotope": "137Ba", "quadrupole_coupling_size_MHz": 11.5, "highest_NQR_line_MHz": 5.77}, "Al": {"Vzz_1e21_V_per_m2": -0.61, "asymmetry": 0.0, "Vzz_axis": "along c (towards a neighbouring H)", "isotope": "27Al", "quadrupole_coupling_size_MHz": 2.17, "highest_NQR_line_MHz": 0.652}, "H1": {"Vzz_1e21_V_per_m2": 1.15, "asymmetry": 0.0, "isotope": "2H", "quadrupole_coupling_size_MHz": 0.079, "highest_NQR_line_MHz": 0.059}, "H2": {"Vzz_1e21_V_per_m2": 0.85, "asymmetry": 0.17, "isotope": "2H", "quadrupole_coupling_size_MHz": 0.059, "highest_NQR_line_MHz": 0.046}}}, "structure": {"cell": {"a": 5.182, "c": 18.701}, "sites": [["Ba", "3a", 0, 0, 0], ["Al", "6c", 0, 0, 0.2274], ["H", "6c", 0, 0, 0.1412], ["H", "18h", 0.1677, 0.8323, 0.404]], "relaxed_in": "r²SCAN", "starting_structure": "a calculated one from the Alexandria database"}, "ground_state": {"method": "r²SCAN", "program": "dft", "energy_above_hull_meV_per_atom": 39, "magnetic_order": "none"}, "notes_on_the_results": {"notes": ["By Löwdin's projections, Al's p orbital along the axis of Vzz holds 0.61 electrons, and the two across it 0.59 each on average. These counts move charge from anions to cations, so they compare only between sites with like neighbours, and to about 0.03 electron. In our tests an imbalance of under 0.2 electron followed the gradient poorly."]}, "run_times": {"this_property": ["r²SCAN single point with electric field gradients (11 atoms, 245 k-points): 8 s on 4 vCPUs (Intel Xeon).", "r²SCAN single point (11 atoms, 245 k-points): 7 s on 4 vCPUs (Intel Xeon).", "Together these used 60 vCPU-seconds."]}}